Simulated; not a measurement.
{"formula": "BaH2Br4", "space_group": "Fdd2", "property": "Bader charges", "method": {"name": "r²SCAN+rVV10, with Bader's analysis of the density", "program": "our DFT code", "known_error": "In our tests on over 100 crystals, our DFT code's and VASP's mean charges of an element differed by 0.01 e in the median, and by about 0.3 e at most, in perchlorates, where our DFT code's match a calculation with all the electrons."}, "notes": ["Sites are numbered by element in the order of the structure's list, and are given only where an element's atoms differ by 0.05 e or more.", "A Bader charge is not an oxidation state: in a salt it's usually smaller, and in an alloy it also counts how the atoms share the space.", "Our own script averages the atoms' charges, and gives any maximum of the density on a bond between two like atoms of a non-metal or metalloid to those atoms.", "The remaining notes are on the crystal's structure and ground state.", "The gap of a halide in r²SCAN+rVV10 is typically 25 to 35% too narrow, by our tests."], "caution": "The crystal's structure or ground state is in some doubt; see the notes after the results.", "values": {"mean_charges_e": {"Ba": 1.59, "H": 0.27, "Br": -0.53}, "charges_of_unlike_sites_e": {"Br1": -0.64, "Br2": -0.42}, "mean_basin_volumes_Å3": {"Ba": 28.1, "H": 4.0, "Br": 38.2}}, "structure": {"cell": {"a": 13.466, "b": 14.747, "c": 7.601}, "sites": [["Ba", "8a", 0, 0, 0], ["H", "16b", -0.0081, 0.2025, 0.3995], ["Br", "16b", 0.0938, 0.1968, -0.0769], ["Br", "16b", 0.0648, 0.1198, 0.3919]], "relaxed_in": "r²SCAN+rVV10", "starting_structure": "a calculated one from the Alexandria database"}, "ground_state": {"method": "r²SCAN+rVV10", "program": "our DFT code", "energy_above_hull_meV_per_atom": 58, "magnetic_order": "none"}, "notes_on_the_results": {"notes": ["The remaining notes are on the crystal's structure and ground state.", "The crystal's relaxation moved far from the starting structure."]}, "run_times": {"this_property": ["Our DFT code, r²SCAN+rVV10 single point with Bader charges (14 atoms, 5×5×5 k-mesh): 14 s on 16 vCPUs (Intel Xeon)."]}}